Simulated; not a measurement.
{"formula": "Sr3Sc2O6", "space_group": "I4/mmm", "property": "relaxed structure and formation energy", "method": {"name": "r²SCAN", "program": "dft", "known_error": "On oxides and halides in our tests, it missed measured formation enthalpies by 0.07 eV per atom and volumes by 1% on average. Its competing phases and elements may have used any of our builds. Put on one zero, their energies agreed within 0.13 meV per atom in nine of ten, but about one magnetic run in fifty ended in another state."}, "notes": ["A learned potential took the relaxation's first steps, and DFT finished it. No distortion of lower symmetry was looked for, except any that an order of spins or orbitals brings, so the crystal may be unstable against one.", "The hull is built from a list of measured and predicted phases of these elements, in the same method. Most of those were relaxed by a learned potential and then loosely by DFT, which in a few left the potential's cell as it was.", "In our tests the cohesive energies of 22 transition metals missed by 0.4 eV per atom on average, and a compound carries its elements' errors in proportion.", "A label such as Sr1 counts that element's sites, in the structure's order.", "The formation energy is relative to fcc Sr (ferromagnetic in r²SCAN, unlike the real metal; the moments lower that metal by about 8 meV per Sr atom), hcp Sc (ferromagnetic in r²SCAN, unlike the real metal; the moments lower that metal by about 40 meV per Sc atom) and O₂ molecules.", "Our list of phases has no other structure of this formula, so none was compared.", "The gap in r²SCAN is typically 20 to 30% too narrow, by our tests."], "structure": {"cell": {"a": 4.056, "c": 20.066}, "sites": [["Sr", "2a", 0, 0, 0], ["Sr", "4e", 0, 0, 0.1811], ["Sc", "4e", 0, 0, 0.3986], ["O", "4e", 0, 0, 0.3013], ["O", "8g", 0, 0.5, 0.0826]], "relaxed_in": "r²SCAN", "before_relaxation": {"source": "a calculated one, made by putting other elements into a structure from the Materials Project or the Crystallography Open Database and relaxing it with the learned potential PET-OMat", "space_group": "I4/mmm", "cell": {"a": 4.096, "c": 20.194}, "sites": [["Sr", "2a", 0, 0, 0], ["Sr", "4e", 0, 0, 0.181], ["Sc", "4e", 0, 0, 0.3984], ["O", "4e", 0, 0, 0.3012], ["O", "8g", 0, 0.5, 0.0827]]}}, "values": {"formation_energy_eV_per_atom": -3.368, "energy_above_hull_meV_per_atom": 35, "cohesive_energy_eV_per_atom": 6.14, "band_gap_eV": 3.03, "gap_is_direct": true, "least_direct_gap_eV": 3.03, "density_g_per_cm3": 4.51, "volume_Å3_per_atom": 15.01, "magnetic_order": "none", "dimensions_of_bonding": 3, "is_polar": false, "nearest_neighbours_Å": {"Sc–O": 1.95, "Sr–O": 2.41}, "neighbours": {"Sr1": "8 O at 2.62 Å [SrO₈ cube]", "Sr2": "9 O (1 at 2.41, 4 at 2.83 and 4 at 2.89 Å)", "Sc": "5 O (1 at 1.95 and 4 at 2.06 Å) [ScO₅ square pyramid]", "O1": "1 Sc at 1.95 Å and 5 Sr (1 at 2.41 and 4 at 2.89 Å)", "O2": "2 Sc at 2.06 Å (159° apart) and 4 Sr (2 at 2.62 and 2 at 2.83 Å)"}, "shortest_distances_of_other_pairs_Å": {"Sr–Sc": 3.28, "Sr–Sr": 3.63}, "lowest_mixture_of_other_formulas": [{"formula": "SrSc2O4", "space_group": "Pnma", "share_of_atoms": 0.636, "formation_energy_eV_per_atom": -3.647, "structure_is_from": "the Materials Project"}, {"formula": "SrO", "space_group": "Fm-3m", "share_of_atoms": 0.364, "formation_energy_eV_per_atom": -2.976, "structure_is_from": "the Materials Project"}], "energy_above_that_mixture_meV_per_atom": 35}, "notes_on_the_results": {"notes": ["Through its 8 O, Sr1 shares faces with 2 Sr, edges with 4 Sr and 8 Sc, and corners with 8 Sr. Through its 9 O, Sr2 shares faces with 5 Sr and 4 Sc, edges with 4 Sr, and corners with 8 Sr and 1 Sc. Through its 5 O, Sc shares faces with 4 Sr, edges with 4 Sr, and corners with 1 Sr and 4 Sc (Sc–O–Sc 159°).", "The relaxed crystal is itself among the listed phases, one from Alexandria.", "No moments survive from a start with parallel spins.", "The band gap is direct, at the zone-boundary point k = (0.5, 0.5, 0). The valence bands are as high at the zone-boundary point k = (0.5, 0.5, 0.5), to within 0.01 eV. Here k is in the reciprocal axes of the conventional cell."]}, "run_times": {"relaxation_and_ground_state": ["r²SCAN single point, 2 runs (11 atoms): 7 s (64 k-points, spin-polarised) and 7 s (243 k-points) on 4 vCPUs (AMD EPYC).", "r²SCAN relaxation (11 atoms, 64 k-points, 6 steps): 9 s on 4 vCPUs (AMD EPYC).", "r²SCAN single point with band energies, 2 runs (11 atoms, 64 k-points): 6 s (bands at 11 k-points) and 8 s (bands at 58 k-points) on 4 vCPUs (AMD EPYC).", "Together these used 2.5 vCPU-minutes."]}}